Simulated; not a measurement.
{"formula": "V2O5", "space_group": "Pmmn", "property": "point defect", "of": {"defect": "O vacancy", "site": ["O", "4e", 0.25, 0.1032, 0.4852]}, "method": {"name": "HSE06 supercell at one k-point, with the atoms relaxed from where r²SCAN+rVV10 left them after a search in PBEsol, and corrected for its size, with r²SCAN+rVV10's changes of energy in a larger supercell of 224 atoms", "program": "VASP 6.6.1, with our DFT code for the band gap and the permittivities, and pydefect 0.10.1 for the correction", "known_error": "Seven anion vacancies' levels were 0.5 eV from measured ones on average; those tests had no larger supercell and no relaxation in the hybrid."}, "notes": ["Only the nearest neighbours are listed, so longer bonds may be left out. An element's sites are numbered in the order in which the structure lists them.", "In such a compound of V, HSE06's gap may be too wide as well as too narrow, and the levels' depths err with it.", "The remaining notes are on the crystal's structure and ground state.", "A real form can lie above another if it is made at high pressure or temperature. DFT can also misrank two forms, as r²SCAN puts rutile above anatase, and hcp Co above bcc.", "In our tests on thirteen oxides of pentavalent V, the gap in r²SCAN was from 13% narrower than the measured one to 30% wider, and more often wider."], "caution": "Some of these results are doubtful; see the notes after them.", "structure": {"origin_choice": 2, "cell": {"a": 3.535, "b": 11.564, "c": 4.222}, "sites": [["V", "4e", 0.25, 0.1018, 0.1118], ["O", "2a", 0.25, 0.25, 1.0064], ["O", "4e", 0.25, 0.1032, 0.4852], ["O", "4e", 0.25, 0.5687, 0.9962]], "relaxed_in": "r²SCAN+rVV10", "starting_structure": "a calculated one from the Materials Project"}, "values": {"host_band_gap_eV": 3.37, "stable_charges": [2, 1, 0], "further_charges_may_be_stable": true, "transition_levels": [{"charges": "+2/+1", "above_valence_band_eV": 1.83, "below_conduction_band_eV": 1.54}, {"charges": "+1/0", "above_valence_band_eV": null, "below_conduction_band_eV": null}], "capture_of_a_carrier": {"charge_before": 1, "captures": "hole", "zero_phonon_line_eV": 1.83, "relaxation_energy_eV": 0.76, "mean_phonon_energy_meV": 96, "huang_rhys_factor": 7.9, "classical_barrier_to_nonradiative_capture_eV": 0.37, "emission_peak_if_radiative_eV": 1.07, "emission_width_at_300_K_eV": 0.65}}, "ground_state": {"method": "r²SCAN+rVV10", "program": "our DFT code", "energy_above_hull_meV_per_atom": 13, "magnetic_order": "none"}, "notes_on_the_results": {"notes": ["Charges from +2 to 0 were calculated, in a supercell of 112 atoms whose images lie 11.0 Å apart. There, at one mean-value k-point, away from Γ, VASP relaxed 15 defect structures with PBEsol, and then, with r²SCAN+rVV10, the best at each charge that the defect held. A relaxation stops, often at its first step in the second functional, once it is predicted to gain under 4 meV more in the first or 8 meV in the second, and that gain is counted. One that runs out of steps may have up to 50 meV left. The size correction (after Kumagai and Oba) uses a static permittivity of 5 to 27 by axis. Each of three sites of O had its own search through the charges. The numbers here are for the site O2, on which the defect costs least in r²SCAN+rVV10, to within 0.1 eV, in mid-gap.", "VASP then relaxed the perfect cell and two of the defect's structures in HSE06, on the same lattice but without dispersion forces. The perfect cell's atoms moved by up to 0.03 Å, which gained 0.65 eV, and the defect's structures were given the same moves beforehand. The valence-band top is the perfect cell's highest level, moved by r²SCAN's step from its k-point to the true top. The gap of 3.37 eV is HSE06's by our DFT code on r²SCAN's structure, plus the 0.11 eV by which relaxing widened it at the cell's k-point.", "With r²SCAN+rVV10, VASP also relaxed the states that are stable or nearly so in a larger supercell, of 224 atoms whose images lie 14.3 Å apart, and corrected them likewise. That changed their energies by +0.14 eV at +2 and +0.08 eV at +1. HSE06 wasn't run in that cell, and its energies at those charges are given the same changes.", "As the Fermi level rises through the gap, the defect's charge goes from +2 to +1, then 0. (+2/+1) lies 1.83 eV above the valence-band top and 1.54 eV below the conduction-band bottom. (+1/0) isn't settled: at a charge of 0, a further electron may well be held like the one before it, but this method can't show by how much. It isn't known whether the defect can turn negative.", "Counting from the valence-band top, the study from r²SCAN+rVV10's energies, in HSE06's gap of 3.26 eV on r²SCAN's structure, has (+2/+1) at 2.41 eV; (+1/0) not settled. That study's energy at a charge of +1 isn't plain r²SCAN's, whose self-interaction tends to spread a carrier. The trapped electron's energy is taken from its orbital, as calculated in the same structure without that carrier.", "At a charge of +2, one V atom nearby moves 1.0 Å away from the site, and then has 5 O at 1.69 to 1.99 Å. At a charge of +1, with one unpaired electron and 80% of the atoms' spin on one V, one V atom nearby moves 1.0 Å away from the site, and then has 5 O at 1.65 to 1.99 Å.", "The defect's own relaxation in HSE06 gained 0.09 eV at +2 and 0.12 eV at +1. With self-interaction taken out, the study in r²SCAN traps an electron 0.85 eV from the conduction-band bottom, at a charge of +1. Methods can differ by half an eV or more on such a carrier, even on one structure.", "At a charge of +1 the defect can capture a hole from the valence-band top, which frees 1.83 eV. The atoms then move, by 1.7 amu^½ Å in mass-weighted distance, and give 0.76 eV to phonons, so the emission peaks at 1.07 eV. Of that relaxation, 0.13 eV is the correction for the cell's size, mostly for the ions' polarisation beyond it. The motion and its forces are only those within the cell. By the forces that set off that motion, the phonons' mean energy is 96 meV, and so the Huang–Rhys factor is 7.9. That makes the band 0.64 eV wide at half its height in the cold, and 0.65 eV at 300 K. The two states' parabolas cross 0.37 eV up, which is the classical barrier to capture without light. Any error in HSE06's gap passes into these energies. Stiff modes rule the phonons' mean energy, so the Huang–Rhys factor is a lower bound. In our one test, HSE06 put the emission of C in GaN 0.6 eV too low.", "The levels on the other sites are only for information, and are from r²SCAN+rVV10's energies in the first supercell, counted from HSE06's valence-band top. On O1 it costs 0.07 eV more in mid-gap, and has (+2/+1) at 2.57 eV; (+1/0) not settled. On O3 it costs 2.01 eV more in mid-gap, and has (+2/0) unsettled at 2.58 eV. So a lower state on another site may have been missed.", "The remaining notes are on the crystal's structure and ground state.", "The crystal's relaxation moved far from the starting structure.", "The crystal lies 13 meV per atom above another structure of this formula, one from our own calculations in space group P4/n."]}, "run_times": {"this_property": ["Our DFT code, r²SCAN single point, 2 runs (14 atoms): 8 s (48 k-points) and 14 s (224 k-points) on 4 vCPUs (AMD EPYC).", "Our DFT code, r²SCAN single point with band energies (14 atoms, 48 k-points, bands at 97 k-points): 6 s on 16 vCPUs (AMD EPYC).", "Our DFT code, r²SCAN single point with band energies, 3 runs (14 atoms): from 8 s (48 k-points, bands at 8 k-points) to 13 s (120 k-points, bands at 4 k-points) on 4 vCPUs (AMD EPYC), summing to 31 s.", "Our DFT code, HSE06 single point with band energies (14 atoms, 64 k-points, bands at 3 k-points): 50 s on 16 vCPUs (AMD EPYC).", "Our DFT code, r²SCAN DFPT Γ-point phonons, permittivity and Born charges with their ground state (14 atoms, 100 k-points, further k-points of its own for the field's response): 26 s on 16 vCPUs (AMD EPYC).", "pydefect, finite-size charge corrections, 36 runs: 2 to 8 s each on 4 vCPUs, summing to 2.2 min.", "Its runs, timed or not, include those on the perfect crystal, and the semilocal search for the defect's structures."]}}